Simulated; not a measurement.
{"step": "SiH2Br2* → SiHBr2* + H*", "face": "Mo₃Si(110)", "about": "Part of a network of reactions for the thermal atomic layer deposition of Mo3Si on itself. The slab was cut from the crystal at rev-vdW-DF2's lattice (a = 4.891 Å), and is 6.7 Å thick, with its lowest 44% of atoms held and Si outermost. In rev-vdW-DF2 it had the lowest surface energy of 15 endings of 5 low-index faces that aren't polar, each in its smallest cell, at chemical potentials midway between those of the film's equilibria with its two neighbouring solids. In rev-vdW-DF2's tests of this slab with Cl, CO and an adatom, a finer k-mesh than the energies' moved an energy of adsorption by up to 0.008 eV (0.5%), a wider cell (where the site was the same) by 0.005 eV (0.3%), and more held layers by 0.05 eV (3.1%), where the percentages are of those energies' mean size.", "method": "Plane-wave PAW DFT in our DFT code. rev-vdW-DF2 made the structures and vibrations, from starts that learned potentials proposed, and r²SCAN+rVV10, optB88-vdW and RPBE are single points on those structures. optB88-vdW is close kin to rev-vdW-DF2, so their agreement shows little, and RPBE has no dispersion, so it binds large fragments too weakly. A star marks what is adsorbed. Each fragment is alone in its cell on a clean face, where a film that grows is crowded and rough. Energies are electronic, with no zero-point energy unless they say so. The slab is Mo48Si24, with its lowest 32 atoms held, in a cell of 1.35 nm² by 22.5 Å, with a dipole correction. Its k-mesh is 2×2 shifted for structures and 3×3 shifted for energies, which are extrapolated from a Gaussian smearing of 0.2 eV. Each energy had a search for lower electronic states. rev-vdW-DF2's also tested for a magnet, and the other methods have spin only where it found one. Wavenumbers are with the slab held still, so by the reduced mass the stretch of a bond to one of its atoms is too low, by up to about half where that atom is much the lighter. Reactants and products are each at their lowest found, and apart, from runs that aren't among those timed here. For a metal complex that any cycle doses, a whole silane, H2, O2, O3 and N2O, that is only among the forms in which it lands from the gas. Free molecules and solids were relaxed in rev-vdW-DF2 too, in cells and meshes of their own, and each method has one cutoff for them and the slab. Atoms count as bonded within 1.22 times the sum of their covalent radii plus 0.1 Å, and hollows of different stacking aren't told apart.", "search": "The learned potential PET-MAD began 18 scans and 40 guesses with the bonds half made, and refined the lowest, which it also tried at 24 other places. Another learned potential climbed from 32 copies of the lowest tops. DFT tried 2 of the lowest paths, and a lower one may exist. Moves between sites and conformers are taken to be faster than the step. One calculator jumped between all these structures, which is the likely cause of any warning on its trajectory's energy.", "known_errors": ["Against 15 barriers of small molecules on Ru, Rh, Ir and NiAl, derived from measurements (three are those of functionals that match molecular beams, one of them RPBE), the mean absolute error was 0.41 eV (46% of the mean size) in rev-vdW-DF2, 0.50 (55%) in r²SCAN+rVV10, 0.35 (39%) in optB88-vdW and 0.16 (18%) in RPBE. On average rev-vdW-DF2 put the 7 from the gas 0.56 eV (77%) too low, the 5 splittings on the surface 0.29 eV (31%) too low and the 3 recombinations 0.28 eV (22%) too high. In rev-vdW-DF2, 29 differences between them of over 0.2 eV (0.87 on average) were 58% off, and 86% had the right sign. So rev-vdW-DF2 missed our pass mark (0.2 eV and 25%, with differences under 50% off and 85% right in sign). RPBE met it. Trends between faces are barely tested. No measured case had a halogen, a precursor or a large ligand, or was on Mo or a silicide.", "A random 162 steps were searched again on PET-MAD alone, about three times as hard and from another seed. In rev-vdW-DF2 its top was over 0.1 eV lower (about 14% of a typical barrier) in 24, and that much higher in 11. Only 10 of the lower ones were converged saddles that lead to the products, and those were at most 0.5 eV lower.", "As a test of the program alone, VASP made r²SCAN+rVV10 single points on the same structures for 1099 steps of smaller fragments without spin. Its barriers differed from our DFT code's by a mean 0.004 eV (0.6% of their mean size), and by at most 0.03."], "outcome": "The top is a saddle that was converged on DFT's forces, with a negative curvature along its mode. DFT relaxations from its two sides gave the structures before and after it. Those could stop at 0.05 eV/Å, so either may be a shelf and no true minimum.", "top_above_the_reactants_eV": {"rev-vdW-DF2": 0.13, "r²SCAN+rVV10": 0.17, "optB88-vdW": 0.13, "RPBE": 0.12, "range": "0.05 eV, 36% of their mean size (0.04 eV without RPBE)"}, "top_above_the_free_molecule_eV": {"rev-vdW-DF2": -1.56, "r²SCAN+rVV10": -1.61, "optB88-vdW": -1.43, "RPBE": -0.7, "range": "0.91 eV, 69% of their mean size (0.18 eV without RPBE)", "signs": "agree"}, "reaction_energy_eV": {"rev-vdW-DF2": 0.09, "r²SCAN+rVV10": 0.23, "optB88-vdW": 0.05, "RPBE": 0.37, "range": "0.32 eV, 173% of their mean size (0.18 eV without RPBE)", "signs": "agree"}, "rates": {"about": "By transition-state theory, at kT/h over the highest in free energy of the top and the two sides, with no tunnelling, diffusion or count of equivalent paths. Where two fragments meet, a constant is per site, and is to be multiplied by both coverages. The adsorbate's atoms vibrate harmonically on a rigid slab, with imaginary modes and those under 50 cm⁻¹ raised to that, which understates the entropy of what is loosely bound.", "°C": [200, 300, 400], "forward": {"rev-vdW-DF2_zero_point_change_to_the_top_eV": -0.06, "rev-vdW-DF2_prefactor_over_the_top_at_300_°C_per_s": "1.1e+13", "log10_rate_constant_per_s": {"rev-vdW-DF2": [12.2, 12.4, 12.6], "r²SCAN+rVV10": [10.8, 11.3, 11.7], "optB88-vdW": [12.2, 12.4, 12.6], "RPBE": [9.3, 10.0, 10.6], "range": [2.9, 2.4, 2.0], "range_without_RPBE": [1.4, 1.1, 0.9]}}, "backward": {"rev-vdW-DF2_zero_point_change_to_the_top_eV": -0.05, "rev-vdW-DF2_prefactor_over_the_top_at_300_°C_per_s": "7.7e+12", "log10_rate_constant_per_s": {"rev-vdW-DF2": [13.0, 13.0, 13.0], "r²SCAN+rVV10": [13.0, 13.1, 13.1], "optB88-vdW": [12.5, 12.6, 12.7], "RPBE": [13.0, 13.1, 13.1], "range": [0.5, 0.5, 0.4], "range_without_RPBE": [0.5, 0.5, 0.4]}}, "from_the_gas": {"about": "Of an ideal gas that is trapped at every collision, and then either leaves or takes this step, on 15 sites a nm².", "collisions_per_site_and_s_at_10_Pa": [5900.0, 5300.0, 4900.0], "log10_chance_per_collision": {"rev-vdW-DF2": [0.0, 0.0, 0.0], "r²SCAN+rVV10": [0.0, 0.0, 0.0], "optB88-vdW": [0.0, 0.0, 0.0], "RPBE": [-0.1, -0.4, -0.7], "range": [0.1, 0.4, 0.7], "range_without_RPBE": [0.0, 0.0, 0.0]}}}, "in_rev-vdW-DF2": {"apart": {"SiH2Br2*": "Si to 2 Mo and 2 Si; H to 1 Mo (×2)", "SiHBr2*": "Br to 1 Mo (×2); Si to 1 Mo and 1 Si", "H*": "H to 3 Mo"}, "along_the_path": {"before": {"eV_against_the_top_on_the_structures_mesh": -0.13, "parting_Si2–H3_Å": 1.7, "bonded": "Si to 2 Mo and 2 Si; H to 1 Mo (×2)"}, "top": {"eV_against_the_top_on_the_structures_mesh": 0.0, "parting_Si2–H3_Å": 2.24, "bonded": "Si to 2 Mo and 2 Si; H to 1 Mo (×2)"}, "after": {"eV_against_the_top_on_the_structures_mesh": -0.04, "parting_Si2–H3_Å": 2.63, "bonded": "Si to 2 Mo and 2 Si; H to 1 Mo and 1 Si; H to 1 Mo"}}, "at_the_top": {"bonds_to_the_slab_Å": {"Si2–Mo(s)": [2.48, 2.69], "Si2–Si(s)": [2.71, 2.73], "H3–Mo(s)": [1.79], "H4–Mo(s)": [1.86]}, "own_bonds_Å": {"Br1–Si2": 2.3, "Si2–H4": 1.67, "Si2–Br5": 2.29}, "bader_charge_e": -0.6, "bader_charges_e": {"Br1": -0.61, "Si2": 1.45, "H3": -0.28, "H4": -0.55, "Br5": -0.61}, "work_function_eV": {"clean": 4.7, "with_it": 5.03}, "d_band_centre_of_the_bonded_atoms_when_clean_eV": -0.28, "largest_move_of_a_slab_atom_Å": 0.18, "wavenumbers_cm-1": "504i 27 44 45 87 97 153 239 362 409 526 635 1257 1420 1594", "structure_Å": "Br1 0.00 0.00 3.10; Si2 1.70 0.50 1.64; H3 0.88 2.53 1.17; H4 2.23 -1.07 1.41; Br5 3.35 1.05 3.14; Mo(s) 2.17 -1.13 -0.44; Mo(s) 1.35 1.85 -0.41; Si(s) -0.26 -0.29 -0.06; Si(s) 3.79 1.03 -0.04"}}, "notes": ["In r²SCAN+rVV10, RPBE the top lies below the reactants or the products, so the barrier is only the rise to the higher of those."], "doubts": ["Some of these results are doubtful; see the notes after them."], "notes_on_the_results": {"doubts": ["On PET-MAD the molecule broke as it landed in 28 of 112 tries, so it probably also has a faster way to split than this one."]}, "run_times": ["a search for a fragment's poses with the learned potential PET-MAD (77 atoms): 767 s on 16 vCPUs (AMD EPYC).", "a search for a step's saddles with the learned potential PET-MAD (77 atoms): 827 s on 16 vCPUs (AMD EPYC).", "rev-vdW-DF2 search for a saddle and its ends in our DFT code, with the learned potential PET-MAD choosing the steps (77 atoms): 577 s on 16 vCPUs (AMD EPYC).", "rev-vdW-DF2 relaxation of a slab in our DFT code (72 atoms): 31 s on 16 vCPUs (AMD EPYC).", "rev-vdW-DF2 single point on a slab in our DFT code, with a search for lower electronic states, 3 runs (72 to 77 atoms): 19 to 382 s each on 16 vCPUs (AMD EPYC).", "r²SCAN+rVV10 single point on a slab in our DFT code, with a search for lower electronic states, 2 runs (72 to 77 atoms): 95 to 202 s each on 16 vCPUs (AMD EPYC).", "optB88-vdW single point on a slab in our DFT code, with a search for lower electronic states, 2 runs (72 to 77 atoms): 30 to 59 s each on 16 vCPUs (AMD EPYC).", "RPBE single point on a slab in our DFT code, with a search for lower electronic states, 2 runs (72 to 77 atoms): 39 to 43 s each on 16 vCPUs (AMD EPYC).", "searches for saddles and their ends with a learned potential, and not DFT (77 atoms): 20 s on one shared H100.", "rev-vdW-DF2 force constants of an adsorbate by finite differences in our DFT code (77 atoms): 447 s on 16 vCPUs (AMD EPYC)."]}